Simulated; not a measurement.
{"formula": "Sr2CoAsN", "space_group": "P4/mmm", "property": "altermagnetism and spin splitting", "method": {"name": "r²SCAN", "program": "dft", "known_error": "Its classing of a given order agreed with a second analysis for all 137 antiferromagnets in our tests, so it is as sure as the calculated order and structure."}, "notes": ["The remaining notes are on the crystal's structure and ground state.", "r²SCAN can give a metal moments that are too large, or that the real one lacks, and can choose the wrong order.", "r²SCAN puts the magnetic metals Cr, Fe and Co too low in energy beside many of their compounds, so this crystal's energy above the hull may be too high."], "values": {"is_altermagnet": false, "largest_spin_moment_within_a_sphere_μB": 1.62}, "structure": {"cell": {"a": 5.475, "c": 3.56}, "sites": [["Sr", "2e", 0, 0.5, 0.5], ["Co", "1a", 0, 0, 0], ["As", "1c", 0.5, 0.5, 0], ["N", "1b", 0, 0, 0.5]], "relaxed_in": "r²SCAN", "starting_structure": "a calculated one from the Alexandria database"}, "ground_state": {"method": "r²SCAN", "program": "dft", "energy_above_hull_meV_per_atom": 61, "magnetic_order": "antiferromagnetic"}, "notes_on_the_results": {"notes": ["In the calculated order, spins are opposed in all of the Co–Co pairs at 3.56 Å. The real crystal's pattern can be another.", "It isn't an altermagnet, since a translation takes one spin's atoms to the other's, which makes the two spins' bands the same at every k-point. None of the orders that were searched is one."]}}